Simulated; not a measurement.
{"formula": "Ba2BiUS6", "space_group": "C2/m", "property": "magnetic ground state among collinear orders", "method": {"name": "r²SCAN+rVV10", "program": "dft", "known_error": "On compounds of Ce, Yb and the actinides in our tests, it told rightly whether a magnet has a net moment or is an antiferromagnet in 29 of 41, and gave moments to 30 of 43 that have no magnetic order. Its competing phases and elements may have used any of our builds. Put on one zero, their energies agreed within 0.13 meV per atom in nine of ten, but about one magnetic run in fifty ended in another state."}, "notes": ["The moments are spins alone, and a site's is that within a sphere whose radius is about 0.4 of its atom's shortest bond.", "A label such as S1 counts that element's sites, in the structure's order.", "The values with spin–orbit coupling rest on a further run, with no atom moved and the spins started along c. All the others leave it out. A small change in an actinide's spin doesn't show that the coupling matters little.", "A partly filled 5f shell has several states in r²SCAN, and a calculation can end in one that is up to 0.1 eV per atom above the lowest, with another gap and another ranking of the magnetic orders.", "The moments on uranium are the spins alone, without the orbital moment, which opposes the spin and is usually as large or larger. The real moments on uranium, and their order, may be quite different, or they may vanish.", "r²SCAN puts the filled 5f levels of uranium too high and the empty ones too low, so the real gap may be much wider than r²SCAN's.", "The ground state's two gaps alone don't show whether spin–orbit coupling has inverted the bands.", "With spin–orbit coupling a gap in r²SCAN+rVV10 is usually too narrow, unless the bands are inverted, so it needn't be nearer the real one than the gap without."], "caution": "Some of these results are doubtful; see the notes after them.", "values": {"magnetic_order": "antiferromagnetic", "kind_of_order_is_decided_in_this_method": true, "net_moment_μB_per_formula_unit": 0.0, "site_moments_μB": {"U": [1.19, -1.19], "S1": [0.03, -0.03]}, "with_spin_orbit": {"sizes_of_spin_moments_μB": {"U": 1.1}}, "without_it_on_the_same_k_points": {"sizes_of_spin_moments_μB": {"U": 1.2}}, "list_of_orders": [{"order": "the ground state's order (spins opposed in none of the U–U pairs at 7.25 Å, none at 7.29 Å, all at 7.35 Å and all at 7.48 Å)", "energy_meV_per_magnetic_atom": -8.6}, {"order": "spins opposed in none of the U–U pairs at 7.25 Å, all at 7.29 Å, none at 7.35 Å and all at 7.48 Å", "energy_meV_per_magnetic_atom": -8.5}, {"order": "spins opposed in all of the U–U pairs at 7.25 Å, half at 7.29 Å, half at 7.35 Å and none at 7.48 Å", "energy_meV_per_magnetic_atom": -7.1}, {"order": "spins opposed in none of the U–U pairs at 7.25 Å, all at 7.29 Å, all at 7.35 Å and none at 7.48 Å", "energy_meV_per_magnetic_atom": -2.0}, {"order": "parallel spins", "energy_meV_per_magnetic_atom": 0}]}, "structure": {"cell": {"a": 12.638, "b": 7.25, "c": 7.485, "beta": 125.57}, "sites": [["Ba", "4i", 0.2495, 0, 0.7356], ["Bi", "2a", 0, 0, 0], ["U", "2d", 0, 0.5, 0.5], ["S", "4i", 0.2588, 0, 0.1608], ["S", "8j", 0.0561, 0.2543, 0.315]], "relaxed_in": "r²SCAN+rVV10", "starting_structure": "a calculated one from the Alexandria database"}, "ground_state": {"method": "r²SCAN+rVV10", "program": "dft", "energy_above_hull_meV_per_atom": 0}, "notes_on_the_results": {"notes": ["By their coarse meshes of k-points, the list's energies can be several meV off.", "Spins are parallel out to 7.29 Å, and opposed in all of the U–U pairs at 7.35 Å and in all at 7.48 Å. The spins form alternating (001) layers, 6.1 Å apart. With its spins parallel, the net moment is 1.00 μB per formula unit, which counts the spin outside the spheres too.", "This is the lowest state found from seven collinear starts. The list's distances and energies, per U, are from rougher runs with fewer k-points, on the structure relaxed from parallel spins. With the full k-points, and relaxed only where that promised a gain, this state lies 7.2 meV per U below parallel spins. Relaxing this order promised next to no gain, so its structure is the one to which the parallel start relaxed. The list leaves out further states, from −1.6 up."]}}